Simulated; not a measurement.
{"what": "The passage of one Na atom through monolayer 1H-WSe₂ with a vacancy of one W and all its six Se neighbours.", "series": ["Metals through monolayer 1H-WSe₂ with a vacancy of one W and all its six Se neighbours (the metal changes)", "Na through openings in monolayer 1H-WSe₂ (the opening changes)"], "method": "Plane-wave PAW DFT in our DFT code, with a smooth cutoff about 450 eV, Gaussian smearing of 0.01 eV, a dipole correction and a search for lower electronic states at each minimum and top. Structures, and every value that names no other method, are from r²SCAN+rVV10 on Γ alone, at its own lattice constant. The values of HSE06+rVV10, rev-vdW-DF2, RPBE are single points at those structures, and not their own minima or saddles. HSE06's rVV10 has our DFT code's own fitted damping. RPBE has no dispersion. Each value under energies includes the change that r²SCAN+rVV10 gave on a Γ-centred 3×3 k-mesh. The periodic cell is neutral, with one guest, and the sheet free-standing, with no substrate, metal film or field. Energies are static, with no zero-point or thermal terms, and with collinear spin and no spin–orbit coupling.", "search": "The learned potential PET-MAD-S 1.6 proposed the structures: it dropped the atom on up to ten spots of each face (or of one, where they're alike) and put it at 16 random places in the sheet, all within 3.9 Å of the defect's middle, and relaxed 8 ways through, of which 1 had its minima relaxed in DFT. The minima and tops given here were then relaxed in r²SCAN+rVV10, with every atom free and the cell fixed, the tops by a climbing elastic band. The atom was also dropped into the widest channel in r²SCAN+rVV10 itself. The path is the lowest over all those hops, which may be joined through copies by symmetry. Hops that looked far lower than the highest weren't climbed. No path was tried on which the atom stays behind in place of one of the sheet's, so a lower route may exist.", "lab_check": "The barriers are unchecked, as we found no measured one for a metal's passage through a known opening. Against related measurements, mostly on supported sheets or bulk crystals, r²SCAN+rVV10 missed two of our marks. Taking a top under the free atom's energy plus 0.3 eV as passable, it gave 4 of 5 reported outcomes (3 of them inferred with DFT's help), but not the only one that was blocked, Au at bilayer silica. For K on graphene it gave a binding 46% (0.46 eV) stronger, and a height just over 7% lower, than those on graphite, against marks of 25% and 7%. It met our marks on 6 bond lengths in graphene's holes (1.2% off on average; 4 are EXAFS fits of N-doped carbon powders) and on adatoms' sites and magnetism (5 of 6 right, but not Co's site).", "known_errors": "The search can miss a lower path or minimum. A second one, with other random starts and twice the effort, moved 5 of 58 random cases' barriers by over 0.1 eV: one down by 0.4 eV (53%), and four up by 8 to 14%. Another learned potential led DFT to a barrier over 0.1 eV lower in 2 of 27 (by 4 to 5%), and to such a deeper minimum in 1 of 28 (by 7% of its binding). Cells about twice as large moved 10 barriers by 0.05 eV on average (1.5% of their mean, but 45% of the smallest), and their binding energies by up to 7%, though the cases that depend most on the k-mesh weren't among them. In 4 cases VASP, on the same structures, differed by up to 0.02 eV in the barrier (at most 8%) and up to 0.13 eV in the binding energy (29% of that one).", "definitions": "A minimum counts if the guest has pulled none of the sheet's atoms from its place and lies within 4.7 Å of the defect's axis, or else only where no other was found. A landing is the lowest such one that an atom dropped from that side relaxed into, which can lie within the sheet, or at which the proposed paths stopped at over 2.2 Å from the middle on that side, if the way from there has the same top. A barrier is the path's top over that landing, so it leaves out the energy to get away again afterwards. The binding energy is the free atom's and the empty sheet's, less that of the deepest minimum that counts, which needn't lie on the path. A height is over the sheet's middle plane, as that lies about the atom. The solid metal is bcc Na.", "empty_sheet": {"cell": "W26Se48", "unstrained_lattice_constant_A": 3.299, "faces_are_alike": true, "widest_straight_channel_radius_to_the_nuclei_A": 3.27, "cell_moment_muB": {"r²SCAN+rVV10": 0.0, "HSE06+rVV10": 0.0, "rev-vdW-DF2": 0.0, "RPBE": 0.0}, "highest_filled_and_lowest_empty_level_from_the_upper_vacuum_eV": {"r²SCAN+rVV10": [-5.24, -4.92], "HSE06+rVV10": [-5.53, -4.79]}, "about": "This is the lowest form that was found from starts near the plain cut. One whose atoms have hopped to other sites could be lower.", "largest_move_as_the_opening_relaxed_A": 0.46}, "free_atom_moment_muB": {"r²SCAN+rVV10": 1.0, "HSE06+rVV10": 1.0, "rev-vdW-DF2": 1.0, "RPBE": 1.0}, "outcome": "In r²SCAN+rVV10 the opening holds the atom 2.4 eV more tightly than the perfect sheet does, so getting away costs more than passing.", "energies": {"barrier_from_above_eV": {"r²SCAN+rVV10": 0.28, "HSE06+rVV10": 0.21, "rev-vdW-DF2": 0.25, "RPBE": 0.27}, "binding_energy_eV": {"r²SCAN+rVV10": 3.17, "HSE06+rVV10": 3.12, "rev-vdW-DF2": 2.95, "RPBE": 2.74}, "top_over_the_free_atom_eV": {"r²SCAN+rVV10": -2.89, "HSE06+rVV10": -2.91, "rev-vdW-DF2": -2.7, "RPBE": -2.46}, "deepest_minimum_over_the_solid_metal_eV": {"r²SCAN+rVV10": -2.04}, "top_over_the_solid_metal_eV": {"r²SCAN+rVV10": -1.76}, "deepest_minimum_over_an_adatom_on_the_perfect_sheet_eV": {"r²SCAN+rVV10": -2.37, "HSE06+rVV10": -2.39, "rev-vdW-DF2": -2.43, "RPBE": -2.57}, "top_over_an_adatom_on_the_perfect_sheet_eV": {"r²SCAN+rVV10": -2.09, "HSE06+rVV10": -2.18, "rev-vdW-DF2": -2.18, "RPBE": -2.29}}, "agreement": {"barrier_from_above": "The 4 functionals span 0.07 eV (25% of r²SCAN+rVV10's value), and agree on the sign.", "binding_energy": "The 4 functionals span 0.43 eV (14% of r²SCAN+rVV10's value), and agree on the sign.", "top_over_the_free_atom": "The 4 functionals span 0.45 eV (16% of r²SCAN+rVV10's value), and agree on the sign."}, "rates": {"about": "log₁₀ of the passages a second of an atom at the upper landing, by Arrhenius's law with an assumed, and not calculated, attempt frequency of 10¹³ per second. It leaves out getting away on the far side, and the atom's leaving by easier ways.", "at_100_C": {"r²SCAN+rVV10": 9.2, "HSE06+rVV10": 10.2, "rev-vdW-DF2": 9.6, "RPBE": 9.4, "spread_in_decades": 0.9}, "at_400_C": {"r²SCAN+rVV10": 10.9, "HSE06+rVV10": 11.4, "rev-vdW-DF2": 11.1, "RPBE": 11.0, "spread_in_decades": 0.5}}, "landing_from_above": {"height_A": 1.53, "nearest_neighbours_A": {"Se": [3.26, 3.33, 3.33], "W": [3.56, 3.56, 3.58, 3.58, 3.63, 3.64]}, "guest_hirshfeld_moment_muB": 0.0, "guest_bader_charge_e": 0.85, "largest_move_of_a_sheet_atom_A": 0.1, "cell_moment_muB": {"r²SCAN+rVV10": 1.0, "HSE06+rVV10": 1.0, "rev-vdW-DF2": 1.0, "RPBE": 1.0}, "highest_filled_and_lowest_empty_level_from_the_upper_vacuum_eV": {"r²SCAN+rVV10": [-5.12, -4.93], "HSE06+rVV10": [-5.39, -4.75]}}, "top_of_the_path": {"height_A": -0.0, "nearest_neighbours_A": {"W": [3.24, 3.24, 3.26, 3.26, 3.31, 3.31]}, "guest_hirshfeld_moment_muB": 0.01, "guest_bader_charge_e": 0.79, "largest_move_of_a_sheet_atom_A": 0.1, "cell_moment_muB": {"r²SCAN+rVV10": 1.0, "HSE06+rVV10": 1.0, "rev-vdW-DF2": 1.0, "RPBE": 1.0}, "highest_filled_and_lowest_empty_level_from_the_upper_vacuum_eV": {"r²SCAN+rVV10": [-5.28, -5.03], "HSE06+rVV10": [-5.55, -4.93]}, "energy_of_bending_the_sheet_alone_eV": 0.07}, "path": {"about": "From above to below, in r²SCAN+rVV10, without the finer mesh. Energies count from the landing from above, and the images' include the smearing's entropy.", "steps": [{"minimum_eV": 0.0, "height_A": 1.53, "nearest_neighbours_A": {"Se": [3.26, 3.33, 3.33], "W": [3.56, 3.56, 3.58, 3.58, 3.63, 3.64]}}, {"hop": "climbed", "top_eV": 0.28, "images_height_A": [1.53, 0.78, -0.0, -0.49, -1.07, -1.53], "images_eV": [0.0, 0.14, 0.28, 0.22, 0.06, 0.0], "images_cell_moment_muB": [1.0, 1.0, 1.0, 1.0, 1.0, 1.0]}, {"minimum_eV": 0.0, "height_A": -1.53, "nearest_neighbours_A": {"Se": [3.26, 3.33, 3.33], "W": [3.56, 3.56, 3.58, 3.58, 3.63, 3.64]}}], "crosses_this_far_from_the_axis_A": 0.0}, "structures": {"about": "Cartesian positions in Å, from r²SCAN+rVV10, of the guest and of 24 of the sheet's atoms about its way.", "cell": [[14.846, 8.572, 0.0], [-14.846, 8.572, 0.0], [0.0, 0.0, 17.0]], "empty": ["W 3.24 -0.38 0.00", "Se 4.90 -1.01 1.70", "Se 4.90 -1.01 -1.70", "Se -2.94 1.70 1.58", "Se -2.94 1.70 -1.58", "W -1.34 2.98 0.00", "Se -1.60 4.74 1.70", "Se -1.60 4.74 -1.70", "W 1.35 2.98 0.00", "Se 2.91 1.67 1.58", "Se 2.91 1.67 -1.58", "Se 1.60 4.74 1.71", "Se 1.60 4.74 -1.71", "W -1.91 -2.66 0.00", "Se 0.01 -3.35 1.58", "Se 0.01 -3.35 -1.58", "W 1.95 -2.62 0.00", "Se 3.32 -3.74 1.70", "Se 3.32 -3.74 -1.70", "Se -3.31 -3.75 1.71", "Se -3.31 -3.75 -1.71", "Se -4.90 -0.99 1.70", "Se -4.90 -0.99 -1.70", "W -3.25 -0.33 0.00"], "landing_from_above": ["Na -0.04 0.02 1.53", "W 3.24 -0.32 -0.02", "Se 4.89 -0.99 1.68", "Se 4.91 -0.99 -1.72", "Se -2.86 1.65 1.61", "Se -2.88 1.66 -1.59", "W -1.30 2.98 0.00", "Se -1.58 4.74 1.70", "Se -1.57 4.74 -1.70", "W 1.29 2.97 0.00", "Se 2.87 1.66 1.60", "Se 2.90 1.69 -1.60", "Se 1.58 4.74 1.70", "Se 1.57 4.74 -1.70", "W -1.93 -2.60 0.00", "Se 0.00 -3.31 1.60", "Se -0.01 -3.36 -1.60", "W 1.90 -2.64 -0.02", "Se 3.31 -3.74 1.68", "Se 3.31 -3.76 -1.72", "Se -3.32 -3.74 1.70", "Se -3.32 -3.73 -1.70", "Se -4.90 -1.00 1.70", "Se -4.90 -1.01 -1.70", "W -3.23 -0.37 0.00"], "top_of_the_path": ["Na -0.04 0.02 0.00", "W 3.26 -0.31 0.00", "Se 4.91 -0.99 1.70", "Se 4.91 -0.99 -1.70", "Se -2.86 1.65 1.60", "Se -2.86 1.65 -1.60", "W -1.31 3.00 0.00", "Se -1.58 4.76 1.70", "Se -1.58 4.76 -1.70", "W 1.30 2.99 0.00", "Se 2.89 1.68 1.60", "Se 2.89 1.68 -1.60", "Se 1.58 4.75 1.70", "Se 1.58 4.75 -1.70", "W -1.94 -2.63 0.00", "Se -0.01 -3.35 1.60", "Se -0.01 -3.35 -1.60", "W 1.90 -2.67 0.00", "Se 3.31 -3.76 1.70", "Se 3.31 -3.76 -1.70", "Se -3.33 -3.74 1.70", "Se -3.33 -3.74 -1.70", "Se -4.91 -1.01 1.70", "Se -4.91 -1.01 -1.70", "W -3.25 -0.37 0.00"]}, "run_times": ["relaxation with r²SCAN+rVV10 in our DFT code (3 atoms): 8 s on 8 vCPUs (AMD EPYC).", "starting structures, relaxed by the learned potential PET-MAD-S 1.6 (74 atoms): 56 s on 4 vCPUs (AMD EPYC).", "r²SCAN+rVV10 relaxations in our DFT code, with searches for lower electronic states, 22 runs (74 to 75 atoms): 488 to 1,868 s each on 16 vCPUs (AMD EPYC, Intel Xeon, Intel Xeon 6975P-C).", "a search for resting places and paths, by the learned potential PET-MAD-S 1.6 (75 atoms): 615 s on 8 vCPUs (Intel Xeon).", "r²SCAN+rVV10 climbing elastic band in our DFT code, with a search for lower electronic states at its top (75 atoms): 851 s on 16 vCPUs (AMD EPYC).", "single points in our DFT code, with searches for lower electronic states, by r²SCAN+rVV10, rev-vdW-DF2, RPBE, 4 runs (1 to 75 atoms): 30 to 1,931 s each on 16 vCPUs (AMD EPYC, Intel Xeon).", "HSE06+rVV10 single point in our DFT code, started from r²SCAN+rVV10's, with searches for lower electronic states, 2 runs (75 atoms): 99 to 238 s each on one H100.", "single points in our DFT code, with searches for lower electronic states, by r²SCAN+rVV10 (74 atoms): 1,254 s on 16 vCPUs (Intel Xeon).", "HSE06+rVV10 single point in our DFT code, started from r²SCAN+rVV10's, with searches for lower electronic states, 2 runs (1 to 74 atoms): 17 to 120 s each on one H200.", "r²SCAN+rVV10 relaxation of the solid metal in our DFT code (1 atoms): 9 s on 8 vCPUs (AMD EPYC)."]}